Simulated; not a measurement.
{"property": "XPS core-level shifts at a defect", "host": "crystalline InGaZnO₄, with Ga and Zn ordered in rows", "formula": "InGaZnO4", "space_group": "P2/m", "defect": "Si on a site of Ga next to Si on a site of Ga", "symbol": "Si_Ga–Si_Ga(+2)", "charge": 2, "series": ["Core-level shifts of Si in crystalline InGaZnO₄, with Ga and Zn ordered in rows", "Core-level shifts of the host's atoms around a guest on a site of Ga next to Si on a site of Ga in crystalline InGaZnO₄, with Ga and Zn ordered in rows"], "method": "Every value is calculated by DFT, and not measured, in the plane-wave PAW program VASP 6.6.1. The cell has 168 sites, on a lattice from r²SCAN in our DFT code, with one mean-value k-point, a cutoff of 410 eV, a finer grid for the density than usual and the PAW files Ga_d_GW, In_d, O, Si_GW and Zn. The start is the lowest state of this charge in an earlier search of many sites, shapes and spins, in r²SCAN and HSE06. Its relaxation is in the meta-GGA r²SCAN, as a closed shell. That state's bonds, charges and core levels are used to choose at most three atoms, within 5.5 Å of the defect. On that structure, r²SCAN, the screened hybrid HSE06 and the GGA PBEsol give each one's binding energy as the difference of two total energies (ΔSCF), without and with a whole core hole. Its electron leaves the cell, the valence electrons relax, and the atoms and the other core electrons are held. The hole has no spin, and there is no spin–orbit coupling. Such an energy holds a constant of the PAW file, so only its shift is given, from a reference in the same supercell. Our own code aligns each cell with the perfect one by its far atoms' core levels, and takes out the potential of a charged defect's images, as Kumagai and Oba's point charges (Phys. Rev. B 89, 195205) in the crystal's calculated static permittivity. Bader charges are from critic2, with the smooth valence density summed in the whole density's basins, so they can differ from all-electron ones. The warm-ups start from neutral atoms' density, which in a charged cell draws a harmless warning from VASP's mixer (BRMIX).", "definitions": "A positive shift is to a higher binding energy. It's that between two peaks of one sample, with one Fermi level, in the limit of few defects. A defect that moves the Fermi level also moves all the peaks together, which isn't counted. A charged defect's own potential is counted, with no screening by free carriers or by a nearby defect of the other sign. The initial-state part is from the Kohn–Sham core level in the ground state, and the screening part is the rest, which is negative where the electrons screen the hole better than at the reference. The final state is the one that an SCF with a closed shell reached, and there are no satellites, widths or intensities. Few atoms lie beside a dilute defect, so a shift doesn't show that its peak could be seen. A small v is a vacancy.", "lab_check": "This method missed its lab check, whose mark was a mean miss of 25%. On 36 shifts of a host's atom with one or two known bonds changed, r²SCAN's mean miss was 0.63 eV, or 56% of the measured shifts' mean size (59% in HSE06 and 52% in PBEsol). Of the 34 that were measured at 0.3 eV or more, it gave 33 the right sign and 1 almost no shift, but it gave the smaller shift of Si–H in silicon the wrong sign. All are lines of O, C, Si, Ge or As, so no metal's line was checked, and none was measured at a lone defect in a bulk crystal. They are of the same bond at a surface, at an interface or in a film, where its strain, screening and charge differ. Our shift was too large in 13 of the 14 where our defect was charged (mostly O–H), and too small in 15 of the 22 where it was neutral. On 6 shifts between two forms of a guest, mostly in heavily doped or implanted samples, r²SCAN's mean miss was 2.55 eV (89%), with every sign right. Most of that miss is from two shifts in SiO₂ between forms of opposite charge, which it made about 2.5 times too large.", "known_error": "In our tests in r²SCAN, a cell about twice as large moved 35 shifts at 16 charged defects by a mean 0.02 eV (1.5% of their mean size) and at most 0.08, and 12 shifts at 6 neutral ones by a mean 0.04 eV (6%) and at most 0.15, at a deep defect in silicon. A cutoff of 600 eV with harder PAW files for the light elements moved 20 shifts by a mean 0.01 eV (0.7%). Like atoms' core levels in the perfect cells differ by up to 0.04 eV, and mostly by under 0.01, so a shift of under 0.1 eV means little. Searching 61 defects again, with three times the random moves, found a lower state at 7 of their 183 stable charges (4%).", "notes": ["In our tests on a few gas molecules, the frozen core of this PAW file for Si made Si 2p shifts about 10% larger than all-electron ΔSCF's in PySCF with bonds to F or Cl, and about 20% with bonds to O."], "lines": [{"line": "Si 2p", "atom": "Si1", "which": "the defect's own Si", "neighbours_in_r²SCAN": "4 O at 1.63 to 1.66 Å", "Bader_charge_in_r²SCAN_e": 3.2, "against": "the line of Si_Ga(+1) in the same crystal", "shift_eV": {"r²SCAN": 0.18, "HSE06": 0.18, "PBEsol": 0.19}, "agreement_between_methods": "The three methods agree on the sign. They span 0.01 eV, or 5% of their mean size.", "parts_in_r²SCAN_eV": {"initial_state": 0.15, "screening": 0.03}, "alignment_and_images_included_in_r²SCAN_eV": 0.26, "reference_sites_in_r²SCAN": [{"neighbours": "4 O at 1.64 to 1.67 Å", "Bader_charge_e": 3.2}]}, {"line": "O 1s", "atom": "O3", "which": "the O whose bonds the defect changes most, or one of several such, which is on or near a site of its own, 1.6 Å from the nearest part of the defect", "neighbours_in_r²SCAN": "1 Si at 1.63 Å and 2 Zn at 2.00 Å", "Bader_charge_in_r²SCAN_e": -1.5, "against": "the line of O on the same kind of site in the perfect crystal", "shift_eV": {"r²SCAN": 1.19, "HSE06": 1.2, "PBEsol": 1.09}, "shift_from_the_mean_line_of_all_its_sites_eV": {"r²SCAN": 1.27, "HSE06": 1.27, "PBEsol": 1.19}, "agreement_between_methods": "The three methods agree on the sign. They span 0.11 eV, or 9% of their mean size.", "parts_in_r²SCAN_eV": {"initial_state": 0.69, "screening": 0.5}, "alignment_and_images_included_in_r²SCAN_eV": 0.55, "reference_sites_in_r²SCAN": [{"is_this_atom's": true, "share": 0.25, "neighbours": "2 Ga at 1.88 to 2.15 Å and 2 Zn at 1.97 to 1.98 Å", "Bader_charge_e": -1.3, "shift_from_the_mean_eV": 0.07}, {"share": 0.25, "neighbours": "2 Ga at 1.89 to 1.90 Å and 2 Zn at 1.99 to 2.34 Å", "Bader_charge_e": -1.3, "shift_from_the_mean_eV": 0.27}, {"share": 0.25, "neighbours": "1 Zn at 1.98 Å and 3 In at 2.15 to 2.17 Å", "Bader_charge_e": -1.28, "shift_from_the_mean_eV": -0.24}, {"share": 0.25, "neighbours": "1 Ga at 1.94 Å and 3 In at 2.21 to 2.23 Å", "Bader_charge_e": -1.3, "shift_from_the_mean_eV": -0.1}]}, {"line": "O 1s", "atom": "O8", "which": "of the O at and around the defect, the one with the largest initial-state shift, which is on or near a site of its own, 1.7 Å from the nearest part of the defect", "neighbours_in_r²SCAN": "1 Si at 1.66 Å, 1 Ga at 2.01 Å and 1 Zn at 2.12 Å", "Bader_charge_in_r²SCAN_e": -1.49, "against": "the line of O on the same kind of site in the perfect crystal", "shift_eV": {"r²SCAN": 1.38, "HSE06": 1.4, "PBEsol": 1.28}, "shift_from_the_mean_line_of_all_its_sites_eV": {"r²SCAN": 1.65, "HSE06": 1.67, "PBEsol": 1.54}, "agreement_between_methods": "The three methods agree on the sign. They span 0.12 eV, or 9% of their mean size.", "parts_in_r²SCAN_eV": {"initial_state": 1.07, "screening": 0.31}, "alignment_and_images_included_in_r²SCAN_eV": 0.53, "reference_sites_in_r²SCAN": [{"share": 0.25, "neighbours": "2 Ga at 1.88 to 2.15 Å and 2 Zn at 1.97 to 1.98 Å", "Bader_charge_e": -1.3, "shift_from_the_mean_eV": 0.07}, {"is_this_atom's": true, "share": 0.25, "neighbours": "2 Ga at 1.89 to 1.90 Å and 2 Zn at 1.99 to 2.34 Å", "Bader_charge_e": -1.3, "shift_from_the_mean_eV": 0.27}, {"share": 0.25, "neighbours": "1 Zn at 1.98 Å and 3 In at 2.15 to 2.17 Å", "Bader_charge_e": -1.28, "shift_from_the_mean_eV": -0.24}, {"share": 0.25, "neighbours": "1 Ga at 1.94 Å and 3 In at 2.21 to 2.23 Å", "Bader_charge_e": -1.3, "shift_from_the_mean_eV": -0.1}]}], "structure_in_r²SCAN": {"shape": "One Si lies 0.36 Å from a 5-fold site of Ga, with 4 O at 1.63 to 1.66 Å. One Si lies 0.36 Å from a 5-fold site of Ga, with 4 O at 1.63 to 1.66 Å. Those two atoms are 3.66 Å apart.", "largest_force_eV_per_Å": 0.03, "triplet_above_the_closed_shell_at_this_structure_and_k_point_eV": 2.56, "nearest_and_most_shifted_atoms": {"columns": "atom, x, y and z (Å from the defect's middle), Bader charge (e), and initial-state shift (eV; Ga 2p, O 1s, Si 2p and Zn 2p) from its own site in the perfect crystal, or for one of the defect's own atoms from its reference", "rows": ["Si1 -0.798 -0.459 1.584 +3.20 +0.15", "Si2 0.798 0.460 -1.584 +3.20 +0.15", "O3 -0.578 -0.334 -1.230 -1.50 +0.69", "O4 0.579 0.334 1.232 -1.50 +0.69", "O5 -0.864 -0.498 3.241 -1.49 +0.97", "O6 0.865 0.498 -3.241 -1.49 +0.98", "O7 -2.160 0.351 1.082 -1.49 +1.07", "O8 -0.772 -2.047 1.091 -1.49 +1.07", "O9 0.773 2.047 -1.090 -1.49 +1.06", "O10 2.161 -0.351 -1.081 -1.49 +1.06", "Zn11 0.846 2.308 1.406 +1.34 +0.78", "Zn12 -0.848 -2.308 -1.406 +1.34 +0.78", "Zn13 -2.429 0.417 -1.400 +1.34 +0.79", "Zn14 2.431 -0.417 1.401 +1.34 +0.79", "Ga15 -2.396 2.338 1.223 +1.93 +0.85", "Ga16 2.397 -2.340 -1.224 +1.93 +0.84"]}, "references": {"Si_Ga(+1)": "One Si lies 0.30 Å from a 5-fold site of Ga, with 4 O at 1.64 to 1.67 Å."}, "primitive_cell_Å": ["6.6346 0.0248 0.0275", "-1.6479 2.8543 0.0000", "1.6985 0.9806 8.6074"], "supercell_matrix": [[-2, -3, 1], [0, 3, -1], [-1, -3, -1]], "nearest_image_Å": 13.2}, "run_times": ["r²SCAN relaxation in VASP, with core levels and a triplet's single point, 2 runs (168 atoms): 1,553 to 1,849 s each on 16 vCPUs (Intel Xeon).", "r²SCAN relaxation of the perfect cell in VASP, with core levels (168 atoms): 1,183 s on 16 vCPUs (AMD EPYC).", "r²SCAN single point in VASP, and its Bader charges in critic2, 3 runs (168 atoms): 760 to 1,859 s each on 16 vCPUs (AMD EPYC, Intel Xeon).", "r²SCAN single points without a core hole and with each, in VASP, from a semilocal warm-up, 3 runs (168 atoms): 2,365 to 2,516 s each on 16 vCPUs (AMD EPYC, Intel Xeon).", "HSE06 single point without a core hole, in VASP, from a semilocal warm-up, 3 runs (168 atoms): 2,686 to 4,481 s each on 16 vCPUs (AMD EPYC, Intel Xeon).", "HSE06 single point with a core hole, in VASP, from a semilocal warm-up, 8 runs (168 atoms): 2,747 to 4,843 s each on 16 vCPUs (AMD EPYC, Intel Xeon).", "PBEsol single points without a core hole and with each, in VASP, from a semilocal warm-up, 3 runs (168 atoms): 1,060 to 3,202 s each on 16 vCPUs (AMD EPYC, Intel Xeon).", "PBEsol single point without a core hole, in VASP, from a semilocal warm-up (168 atoms): 293 s on 16 vCPUs (AMD EPYC)."]}